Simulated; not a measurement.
{"material": "amorphous Zr₂Al₂O₇", "defect": "Ce in place of Zr", "method": "These results are calculated by density functional theory, in the hybrid HSE06 unless a key names another functional. The film is modelled by 6 periodic cells, with no surface, which were chosen from 8 for a low energy and a wide gap. First the learned potential PET-MAD-S 1.6 quenched them from the melt at about 60 K/ps, with springs to keep hot anions from pairing. r²SCAN then aged each by keeping whichever of over 100 local disturbances lowered it, and r²SCAN+rVV10 relaxed it to zero stress. Plain r²SCAN then relaxed its atoms once more. Each site is a random Zr atom of a cell. The film only relaxes about the defect, and isn't melted or annealed with it, so an impurity that was there during growth may be bonded otherwise. Our plane-wave PAW DFT code relaxed each charge at fixed volume and spin, first in r²SCAN (500 eV) from distorted starts and from the neighbouring charges' structures, and then in HSE06 (450 eV) from the best of those, at Γ. Spin–orbit coupling and zero-point motion are left out. Charged cells have Kumagai and Oba's correction, and vertical levels that of Gake et al., both in our own code, with the film's dielectric constants from perturbation theory in r²SCAN, at Γ in one to three of its cells.", "known_error": "In our tests, mostly on vacancies, H and main-group guests in oxides and nitrides, a site's thermodynamic level in HSE06 moved by 0.05 eV in VASP at the same structures (root mean square), by 0.2 in a cell four times as large, and by 0.2 with 60% more starts, which moved a mean of six sites by 0.1. Most hardly moved, and a few by 1 eV or more. Those starts moved HSE06's vertical levels by 0.4 eV, and formation energies in both HSE06 and r²SCAN by 0.2, apart from two sites in Si₃N₄. Where we compared them, HSE06's gaps of such cells lay from about 1.5 eV under measured ones (SiO₂ and AlN) to about 1 over (Nb₂O₅), so whether a level near an edge is in a real film's gap isn't settled.", "check_against_measurements": "In HSE06, eleven vertical levels in amorphous oxides were 0.9 eV from measured absorption, photoemission and detrapping energies (root mean square), which misses our bar of 0.6, though an absorption also has the attraction that these leave out. The error in a change was 1.2 eV, against 2.1 for predicting none. HSE06's thermodynamic levels in two silicate glasses failed against redox potentials in melts: under 80% of pairs were in order, and changes were worse than predicting none. A melt compensates each charge and these cells don't, and the errors follow the defect's charge, by about 1 eV for each unit.", "definitions": "A level is the Fermi level at which two relaxed charges are equal in energy, whatever barrier lies between them. A vertical level keeps the atoms of its first charge, and has no attraction between electron and hole. Each method's edges are its own highest filled and lowest empty levels of the same cell with nothing added. They can be tail states, and they and the film's own traps can lie on the miscoordinated atoms that a fast quench leaves. U is the level at which a charge gains an electron less that at which it loses one. It is given only at sites where every carrier is on or beside the defect, and the spin on the Ce changes in both steps with no bond between anions made or broken, so its mean needn't be the difference of the mean levels. A carrier counts as spread if under about half of it lies in a sphere of 15 atoms' volume. So small a cell can't hold a shallow, hydrogen-like state. A state with no unpaired electron is spin-restricted. Each method has its own state of each charge, which is the lowest that it found, except that one with a spread carrier has to be 0.7 eV lower to count, and one with a carrier trapped elsewhere 0.5 eV. Charges that weren't tried can be lower, as the film itself can trap further carriers. A bond is any contact within 0.45 Å of the covalent radii's sum that no third atom bridges at over 80°. Formation energies have the Fermi level at the method's own valence edge, and exchange atoms with fcc Ce and ω-Zr. They leave out what the glass itself gained, where undoing the defect shows a gain. If the Ce held all the change, its formal valence would be the charge plus 4.", "charges_tried": ["+1", "0", "−1"], "sites": 6, "levels": [{"charges": "+1/0", "above_valence_edge_in_hse06_ev": {"mean": 0.77, "standard_deviation": 0.24, "sites": 6}, "below_conduction_edge_in_hse06_ev": {"mean": 4.5, "standard_deviation": 0.29, "sites": 6}, "above_valence_edge_by_site_in_hse06_ev": [0.96, 0.92, 0.96, 0.36, 0.76, 0.66], "above_valence_edge_where_all_carriers_are_on_or_beside_the_defect_in_hse06_ev": {"mean": 0.51, "standard_deviation": 0.21, "sites": 2}, "above_valence_edge_in_r2scan_ev": {"mean": 0.07, "standard_deviation": 0.16, "sites": 6}, "notes_on_hse06": ["At 4 of the 6 sites a carrier lies mainly on the film's atoms beyond the defect's first neighbours at charge +1, in a trap that the film has anyway or that the defect made.", "At 2 of the 6 sites the spin changes on the atoms beside the Ce, and hardly on the Ce itself."]}, {"charges": "0/−1", "above_valence_edge_in_hse06_ev": {"mean": 2.94, "standard_deviation": 0.29, "sites": 6}, "below_conduction_edge_in_hse06_ev": {"mean": 2.33, "standard_deviation": 0.35, "sites": 6}, "above_valence_edge_by_site_in_hse06_ev": [3.0, 3.37, 3.05, 2.92, 2.81, 2.5], "above_valence_edge_in_r2scan_ev": {"mean": 2.55, "standard_deviation": 0.27, "sites": 6}}], "vertical_levels": [{"from_charge": "+1", "to_charge": "0", "above_valence_edge_in_hse06_ev": {"mean": 2.23, "standard_deviation": 0.28, "sites": 2}, "below_conduction_edge_in_hse06_ev": {"mean": 3.07, "standard_deviation": 0.09, "sites": 2}, "above_valence_edge_by_site_in_hse06_ev": [null, null, null, 2.03, null, 2.43], "notes_on_hse06": ["At 4 of the 6 sites there is no value, as a carrier lay away from the defect, the orbital nearest the gap wasn't the defect's, the changed state wasn't found on it, or a calculation failed. The mean leaves such sites out."]}, {"from_charge": "0", "to_charge": "−1", "above_valence_edge_in_hse06_ev": {"mean": 4.25, "standard_deviation": 0.14, "sites": 6}, "below_conduction_edge_in_hse06_ev": {"mean": 1.03, "standard_deviation": 0.21, "sites": 6}, "above_valence_edge_by_site_in_hse06_ev": [4.21, 4.5, 4.27, 4.19, 4.1, 4.22]}, {"from_charge": "−1", "to_charge": "0", "above_valence_edge_in_hse06_ev": {"mean": 1.69, "standard_deviation": 0.38, "sites": 6}, "below_conduction_edge_in_hse06_ev": {"mean": 3.58, "standard_deviation": 0.42, "sites": 6}, "above_valence_edge_by_site_in_hse06_ev": [1.84, 2.23, 1.85, 1.5, 1.61, 1.12]}], "states_in_hse06": [{"charge": "+1", "sites_by_where_its_carriers_lie": {"some trapped elsewhere in the film": 4, "on or beside the defect": 2}, "sites_where_it_is_the_lowest_of_the_charges_tried_somewhere_in_the_gap": 6, "sites_by_unpaired_electrons": {"1": 6}, "sites_by_element_with_most_spin": {"O": 6}, "the_guests_spin_and_bonds_are_of": "the 2 of these sites with no carrier elsewhere", "spin_on_the_added_Ce_where_the_state_has_unpaired_electrons": {"mean": -0.02, "standard_deviation": 0.01, "sites": 2}, "bonds_of_the_added_Ce": {"O": {"mean_number": 8.0, "mean_length_angstrom": 2.4}}, "formation_energy_in_r2scan_ev": {"mean": 0.63, "standard_deviation": 0.36, "sites": 6}}, {"charge": "0", "sites_where_it_is_the_lowest_of_the_charges_tried_somewhere_in_the_gap": 6, "sites_by_unpaired_electrons": {"0": 6}, "bonds_of_the_added_Ce": {"O": {"mean_number": 7.5, "mean_length_angstrom": 2.37}}, "formation_energy_in_r2scan_ev": {"mean": 0.7, "standard_deviation": 0.37, "sites": 6}}, {"charge": "−1", "sites_by_where_its_carriers_lie": {"on or beside the defect": 6}, "sites_where_it_is_the_lowest_of_the_charges_tried_somewhere_in_the_gap": 6, "sites_by_unpaired_electrons": {"1": 6}, "sites_by_element_with_most_spin": {"Ce": 6}, "spin_on_the_added_Ce_where_the_state_has_unpaired_electrons": {"mean": 0.98, "standard_deviation": 0.01, "sites": 6}, "bonds_of_the_added_Ce": {"O": {"mean_number": 8.2, "mean_length_angstrom": 2.51}}, "formation_energy_in_r2scan_ev": {"mean": 3.25, "standard_deviation": 0.59, "sites": 6}}], "film": {"cells": 6, "atoms_in_a_cell": {"Al": 20, "O": 70, "Zr": 20}, "atoms_of_all_its_cells_by_number_of_bonds_in_r2scan": {"Al": {"4": 47, "5": 56, "6": 17}, "O": {"2": 7, "3": 295, "4": 111, "5": 7}, "Zr": {"5": 6, "6": 38, "7": 58, "8": 18}}, "density_in_r2scan_rvv10_g_per_cm3": 4.6, "static_dielectric_constant_in_r2scan": 15.85, "electronic_dielectric_constant_in_r2scan": 3.96, "gap_in_hse06_ev": 5.27, "gap_in_r2scan_ev": 4.08, "cells_found_to_trap_one_hole_stably_with_nothing_added_in_hse06": "6 of 6", "level_of_that_hole_above_valence_edge_in_hse06_ev": {"mean": 0.92, "standard_deviation": 0.11, "sites": 6}, "cells_found_to_trap_one_electron_stably_with_nothing_added_in_hse06": "6 of 6", "level_of_that_electron_above_valence_edge_in_hse06_ev": {"mean": 4.69, "standard_deviation": 0.18, "sites": 6}}, "run_times": ["a batch of r²SCAN relaxations in our DFT code, 81 runs (110 atoms): 10 to 3,502 s each on 16 vCPUs (AMD EPYC, Intel Xeon).", "a batch of HSE06 relaxations in our DFT code, 31 runs (110 atoms): 34 to 11,045 s each on 16 vCPUs (AMD EPYC).", "a batch of HSE06 single points in our DFT code, 6 runs (110 atoms): 683 to 2,192 s each on 16 vCPUs (AMD EPYC)."]}